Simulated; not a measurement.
{"formula": "Cs2BaInBr5", "space_group": "Cmc2_1", "property": "relaxed structure and formation energy", "method": {"name": "r²SCAN+rVV10", "program": "dft"}, "notes": ["DFT took every step of the relaxation. No distortion of lower symmetry was looked for, except any that an order of spins or orbitals brings, so the crystal may be unstable against one.", "The hull is built from a list of measured and predicted phases of these elements, in the same method. Most of those were relaxed by a learned potential and then loosely by DFT, which in a few left the potential's cell as it was.", "A label such as Cs1 counts that element's sites, in the structure's order.", "The formation energy is relative to bcc Cs, bcc Ba, fcc In and solid Br₂.", "Our list of phases has no other structure of this formula, so none was compared.", "The gap of a halide in r²SCAN+rVV10 is typically 25 to 35% too narrow, by our tests."], "caution": "Some of these results are doubtful; see the notes after them.", "values": {"formation_energy_eV_per_atom": -1.874, "energy_above_hull_meV_per_atom": 69, "cohesive_energy_eV_per_atom": 3.41, "band_gap_eV": 2.62, "gap_is_direct": true, "least_direct_gap_eV": 2.62, "density_g_per_cm3": 4.15, "volume_Å3_per_atom": 40.8, "magnetic_order": "none", "dimensions_of_bonding": 3, "is_polar": true, "nearest_neighbours_Å": {"In–Br": 2.95, "Ba–Br": 3.15, "Cs–Br": 3.67}, "neighbours": {"Cs1 and Cs2": "8 Br at 3.67 to 4.20 Å", "Ba": "6 Br (1 at 3.15, 2 at 3.20 and 3 at 3.21 Å) [BaBr₆ octahedron, angles 81 to 98°]", "In": "5 Br (3 at 2.95 to 3.06 and 2 at 3.47 to 3.56 Å)", "Br1": "2 In at 3.06 Å, 1 Ba at 3.21 Å and 2 Cs at 3.78 and 3.84 Å", "Br2": "2 Ba at 3.20 Å (98° apart) and 3 Cs (2 at 3.67 and 1 at 4.20 Å)", "Br3": "2 Ba at 3.21 Å (98° apart) and 3 Cs (2 at 3.70 and 1 at 4.11 Å)", "Br4": "1 Ba at 3.15 Å, 1 In at 3.47 Å and 4 Cs (2 at 3.68 and 2 at 3.72 Å)", "Br5": "1 In at 2.95 Å and 4 Cs (2 at 3.67 and 2 at 3.68 Å)"}, "lowest_mixture_of_other_formulas": [{"formula": "CsBa2Br5", "space_group": "P2_1/c", "share_of_atoms": 0.444, "formation_energy_eV_per_atom": -2.438, "structure_is_from": "the Materials Project"}, {"formula": "Cs3InBr6", "space_group": "P4_2/m", "share_of_atoms": 0.37, "formation_energy_eV_per_atom": -1.702, "structure_is_by_analogy": true}, {"formula": "CsBr", "space_group": "Pm-3m", "share_of_atoms": 0.111, "formation_energy_eV_per_atom": -2.06, "structure_is_from": "the Materials Project"}, {"formula": "In", "share_of_atoms": 0.074}], "energy_above_that_mixture_meV_per_atom": 69}, "structure": {"cell": {"a": 4.825, "b": 23.414, "c": 13.002}, "sites": [["Cs", "4a", 0, 0.1132, 0], ["Cs", "4a", 0, 0.1165, 0.422], ["Ba", "4a", 0, 0.2252, 0.713], ["In", "4a", 0, 0.492, 0.2029], ["Br", "4a", 0, 0.0879, 0.7126], ["Br", "4a", 0, 0.2903, 0.0533], ["Br", "4a", 0, 0.2901, 0.373], ["Br", "4a", 0, 0.3599, 0.712], ["Br", "4a", 0, 0.5015, 0.9292]], "relaxed_in": "r²SCAN+rVV10", "before_relaxation": {"source": "a calculated one from the Alexandria database", "space_group": "Cmc2_1", "cell": {"a": 4.995, "b": 20.903, "c": 16.059}, "sites": [["Cs", "4a", 0, 0.0881, 0], ["Cs", "4a", 0, 0.1319, 0.3641], ["Ba", "4a", 0, 0.2226, 0.6393], ["In", "4a", 0, 0.4623, 0.2088], ["Br", "4a", 0, 0.074, 0.592], ["Br", "4a", 0, 0.2646, 0.0052], ["Br", "4a", 0, 0.3035, 0.2661], ["Br", "4a", 0, 0.3746, 0.6727], ["Br", "4a", 0, 0.4957, 0.893]]}}, "notes_on_the_results": {"notes": ["The crystal's relaxation moved far from the starting structure.", "Through its 6 Br, Ba shares edges with 2 Ba, and corners with 3 In. Through its 5 Br, In shares corners with 3 Ba and 4 In (In–Br–In 104 to 179°). That count leaves out Cs.", "No moments survive from a start with parallel spins.", "The band gap is direct, at the zone-boundary point k = (0.5, 0.5, 0). The valence bands are as high at a point near k = (0.44, 1, 0), to within 0.01 eV. Here k is in the reciprocal axes of the conventional cell."], "on_the_method": {"known_error": "On compounds with a large volume per atom in our tests, it missed measured formation enthalpies by 0.06 eV per atom and volumes by 1.7% on average. Its competing phases and elements may have used any of our builds. Put on one zero, their energies agreed within 0.13 meV per atom in nine of ten, but about one magnetic run in fifty ended in another state."}}, "run_times": {"relaxation_and_ground_state": ["The learned potential PET-MAD, first guess at the structure, which DFT may not use (18 atoms): 13 s on 4 vCPUs (Intel Xeon).", "r²SCAN+rVV10 single point, 2 runs (18 atoms, 20 k-points, spin-polarised): 14 to 18 s each on 16 vCPUs (Intel Xeon).", "r²SCAN+rVV10 relaxation, 7 runs (18 atoms): from 9 s (10 k-points, 2 steps) to 63 s (20 k-points, 14 steps) on 16 vCPUs (Intel Xeon), summing to 2.9 min.", "r²SCAN+rVV10 single point with band energies, 2 runs (18 atoms, 20 k-points): 15 s (bands at 18 k-points) and 16 s (bands at 28 k-points) on 16 vCPUs (Intel Xeon).", "Together these used 64 vCPU-minutes."]}}